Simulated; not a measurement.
{"formula": "Ca2Pt5Ge3", "space_group": "Ibam", "property": "relaxed structure and formation energy", "method": {"name": "r²SCAN", "program": "our DFT code", "known_error": "On alloys and other crystals with few anions or none in our tests, it missed measured formation enthalpies by 0.05 eV per atom and volumes by 1.5% on average. Its competing phases and elements may have used any of our builds. Put on one zero, their energies agreed within 0.13 meV per atom in nine of ten, but about one magnetic run in fifty ended in another state."}, "notes": ["A learned potential took the relaxation's first steps, and DFT finished it. No distortion of lower symmetry was looked for, except any that an order of spins or orbitals brings, so the crystal may be unstable against one.", "The values with spin–orbit coupling rest on a further run, with no atom moved. All the others leave it out. In our tests on six compounds, our DFT code and VASP differed by 0.01 eV per atom on average in the coupling's effect on the formation energy.", "The hull is built from a list of measured and predicted phases of these elements, in the same method. Most of those were relaxed by a learned potential and then loosely by DFT, which in a few left the potential's cell as it was.", "In our tests the cohesive energies of 22 transition metals missed by 0.4 eV per atom on average, and a compound carries its elements' errors in proportion.", "The states at the Fermi level are averaged over about 0.1 eV.", "A label such as Pt1 counts that element's sites, in the structure's order.", "The formation energy is relative to fcc Ca, fcc Pt and diamond Ge.", "Our list of phases has no other structure of this formula, so none was compared."], "structure": {"cell": {"a": 9.781, "b": 13.351, "c": 5.751}, "sites": [["Ca", "8j", 0.231, 0.3619, 0], ["Pt", "4a", 0, 0, 0.25], ["Pt", "8g", 0, 0.2148, 0.25], ["Pt", "8j", 0.1063, 0.6281, 0], ["Ge", "4b", 0.5, 0, 0.25], ["Ge", "8j", 0.1492, 0.1094, 0]], "relaxed_in": "r²SCAN", "before_relaxation": {"source": "a guess, made by putting other elements into another crystal's structure, and relaxing or resizing it with learned potentials", "space_group": "Ibam", "cell": {"a": 9.754, "b": 13.316, "c": 5.8}, "sites": [["Ca", "8j", 0.2326, 0.3601, 0], ["Pt", "4a", 0, 0, 0.25], ["Pt", "8g", 0, 0.2154, 0.25], ["Pt", "8j", 0.1073, 0.6264, 0], ["Ge", "4b", 0.5, 0, 0.25], ["Ge", "8j", 0.1474, 0.1091, 0]]}}, "values": {"formation_energy_eV_per_atom": -0.826, "energy_above_hull_meV_per_atom": 19, "cohesive_energy_eV_per_atom": 5.25, "band_gap_eV": 0.0, "states_at_fermi_level_per_eV_per_atom": 0.52, "unenhanced_sommerfeld_coefficient_mJ_per_K2_per_mol_of_atoms": 1.22, "density_g_per_cm3": 11.26, "volume_Å3_per_atom": 18.77, "magnetic_order": "none", "formation_energy_with_spin_orbit_eV_per_atom": -0.802, "band_gap_with_spin_orbit_eV": 0.0, "states_at_fermi_level_with_spin_orbit_per_eV_per_atom": 0.51, "dimensions_of_bonding": 3, "is_polar": false, "nearest_neighbours_Å": {"Pt–Ge": 2.4, "Ca–Pt": 3.13}, "neighbours": {"Ca": "10 Pt at 3.13 to 3.52 Å and 6 Ge at 3.13 to 3.50 Å [1 more Ge at 4.11 Å]", "Pt1": "4 Ge at 2.52 Å, 4 Pt (2 at 2.87 and 2 at 2.88 Å) and 4 Ca at 3.52 Å", "Pt2": "2 Ge at 2.49 Å (111° apart), 5 Pt (2 at 2.75, 1 at 2.87 and 2 at 2.88 Å) and 4 Ca (2 at 3.17 and 2 at 3.32 Å)", "Pt3": "3 Ge (1 at 2.40 and 2 at 2.46 Å), 2 Pt at 2.75 Å and 4 Ca (2 at 3.13, 1 at 3.30 and 1 at 3.50 Å)", "Ge1": "4 Pt at 2.46 Å, 2 Ge at 2.88 Å and 4 Ca at 3.25 Å", "Ge2": "5 Pt (1 at 2.40, 2 at 2.49 and 2 at 2.52 Å) and 4 Ca (2 at 3.13, 1 at 3.47 and 1 at 3.50 Å) [1 more Ca at 4.11 Å]"}, "lowest_mixture_of_other_formulas": [{"formula": "CaPt3Ge2", "space_group": "C2/m", "share_of_atoms": 0.6, "formation_energy_eV_per_atom": -0.8, "structure_is_from": "Alexandria"}, {"formula": "CaPt2Ge2", "space_group": "P2_1/c", "share_of_atoms": 0.25, "formation_energy_eV_per_atom": -0.848, "structure_is_from": "OQMD"}, {"formula": "CaPt2", "space_group": "Fd-3m", "share_of_atoms": 0.15, "formation_energy_eV_per_atom": -1.024, "structure_is_from": "the Materials Project"}], "energy_above_that_mixture_meV_per_atom": 19}, "notes_on_the_results": {"notes": ["The relaxed crystal is itself among the listed phases, one built by analogy with a form of Nd₂Pt₅Ge₃.", "No lower state came from starting with parallel spins."]}, "run_times": {"relaxation_and_ground_state": ["The learned potential PET-MAD, first guess at the structure, which DFT may not use (20 atoms): 15 s on 4 vCPUs (AMD EPYC).", "Our DFT code, r²SCAN single point, 2 runs (20 atoms): 33 s (96 k-points, light settings) and 37 s (32 k-points, spin-polarised) on 4 vCPUs (Intel Xeon).", "Our DFT code, r²SCAN single point, 3 runs (20 atoms): from 10 s to 22 s (both of those: 96 k-points, spin-polarised, light settings) on 16 vCPUs, summing to 45 s.", "Our DFT code, r²SCAN relaxation (20 atoms, 135 k-points, 5 steps): 45 s on 16 vCPUs (Intel Xeon).", "Our DFT code, r²SCAN single point with band energies (20 atoms, 135 k-points, bands at 123 k-points): 35 s on 16 vCPUs (AMD EPYC).", "Our DFT code, r²SCAN single point with density of states (20 atoms, 45 k-points, 360-point k-mesh for the density of states): 13 s on 16 vCPUs (AMD EPYC).", "Our DFT code, r²SCAN+SOC single point with density of states (20 atoms, 45 k-points, 360-point k-mesh for the density of states): 2.5 min on 16 vCPUs (Intel Xeon).", "Together these used 83 vCPU-minutes."]}}